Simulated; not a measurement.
{"formula": "MgGa4O7", "space_group": "C2/c", "property": "relaxed structure and formation energy", "method": {"name": "r²SCAN", "program": "dft", "known_error": "On oxides and halides in our tests, it missed measured formation enthalpies by 0.07 eV per atom and volumes by 1% on average. Its competing phases and elements may have used any of our builds. Put on one zero, their energies agreed within 0.13 meV per atom in nine of ten, but about one magnetic run in fifty ended in another state."}, "notes": ["A learned potential took the relaxation's first steps, and DFT finished it. No distortion of lower symmetry was looked for, except any that an order of spins or orbitals brings, so the crystal may be unstable against one.", "The hull is built from a list of measured and predicted phases of these elements, in the same method. Most of those were relaxed by a learned potential and then loosely by DFT, which in a few left the potential's cell as it was.", "A label such as Ga1 counts that element's sites, in the structure's order.", "The formation energy is relative to hcp Mg, α-Ga and O₂ molecules.", "Our list of phases has no other structure of this formula, so none was compared.", "The gap in r²SCAN is typically 20 to 30% too narrow, by our tests."], "structure": {"cell": {"a": 12.581, "b": 8.856, "c": 5.471, "beta": 104.97}, "sites": [["Mg", "4e", 0, 0.2194, 0.25], ["Ga", "8f", 0.1212, 0.4359, 0.7133], ["Ga", "8f", 0.1465, 0.0836, 0.8319], ["O", "4e", 0, 0.4541, 0.25], ["O", "8f", 0.1014, 0.2414, 0.6141], ["O", "8f", 0.1053, 0.0849, 0.1302], ["O", "8f", 0.1994, 0.4364, 0.0553]], "relaxed_in": "r²SCAN", "before_relaxation": {"source": "a guess, made by putting other elements into another crystal's structure, and relaxing or resizing it with learned potentials", "space_group": "C2/c", "cell": {"a": 12.651, "b": 8.84, "c": 5.461, "beta": 104.91}, "sites": [["Mg", "4e", 0, 0.2191, 0.25], ["Ga", "8f", 0.1211, 0.436, 0.7148], ["Ga", "8f", 0.1471, 0.0835, 0.8323], ["O", "4e", 0, 0.4542, 0.25], ["O", "8f", 0.1019, 0.2414, 0.6139], ["O", "8f", 0.1053, 0.085, 0.1299], ["O", "8f", 0.1994, 0.436, 0.057]]}}, "values": {"formation_energy_eV_per_atom": -2.224, "energy_above_hull_meV_per_atom": 41, "cohesive_energy_eV_per_atom": 4.97, "band_gap_eV": 3.36, "gap_is_direct": true, "least_direct_gap_eV": 3.36, "density_g_per_cm3": 4.68, "volume_Å3_per_atom": 12.27, "magnetic_order": "none", "dimensions_of_bonding": 3, "is_polar": false, "nearest_neighbours_Å": {"Ga–O": 1.8, "Mg–O": 2.01}, "neighbours": {"Mg": "5 O (2 at 2.01 and 3 at 2.08 Å) [MgO₅ trigonal bipyramid]", "Ga1": "5 O (4 at 1.80 to 1.88 and 1 at 2.60 Å) [GaO₄ tetrahedron, angles 97 to 119°]", "Ga2": "4 O at 1.83 to 1.88 Å [GaO₄ tetrahedron, angles 102 to 118°]", "O1": "4 Ga (2 at 1.86 and 2 at 2.60 Å) and 1 Mg at 2.08 Å", "O2 and O3": "2 Ga at 1.80 to 1.85 Å and 1 Mg at 2.01 to 2.08 Å", "O4": "3 Ga (1 at 1.85 and 2 at 1.88 Å)"}, "shortest_distances_of_other_pairs_Å": {"Ga–Ga": 2.96, "Mg–Ga": 3.22}, "lowest_mixture_of_other_formulas": [{"formula": "MgGa2O4", "space_group": "P4_122", "share_of_atoms": 0.583, "formation_energy_eV_per_atom": -2.393, "structure_is_from": "OQMD"}, {"formula": "Ga2O3", "space_group": "C2/m", "share_of_atoms": 0.417, "formation_energy_eV_per_atom": -2.087, "structure_is_from": "the Materials Project"}], "energy_above_that_mixture_meV_per_atom": 41}, "notes_on_the_results": {"notes": ["Through its 5 O, Mg shares edges with 2 Ga, and corners with 8 Ga. Through its 5 O, Ga1 shares edges with 1 Mg and 3 Ga, and corners with 1 Mg and 5 Ga (Ga–O–Ga 117 to 173°). Through its 4 O, Ga2 shares corners with 3 Mg and 5 Ga (Ga–O–Ga 115 to 124°).", "The relaxed crystal is itself among the listed phases, one built by analogy with a form of CaGa₄O₇.", "No moments survive from a start with parallel spins.", "The band gap is direct, at Γ."]}, "run_times": {"relaxation_and_ground_state": ["The learned potential PET-MAD, first guess at the structure, which DFT may not use (24 atoms): 11 s on 4 vCPUs (Intel Xeon).", "r²SCAN single point (24 atoms, 36 k-points, spin-polarised): 11 s on 4 vCPUs (AMD EPYC).", "r²SCAN single point (24 atoms, 147 k-points): 9 s on 16 vCPUs (AMD EPYC).", "r²SCAN relaxation (24 atoms, 36 k-points, 5 steps): 7 s on 16 vCPUs (AMD EPYC).", "r²SCAN single point with band energies (24 atoms, 36 k-points, bands at 77 k-points): 10 s on 16 vCPUs (AMD EPYC).", "r²SCAN single point with band energies (24 atoms, 36 k-points, bands at 5 k-points): 13 s on 4 vCPUs (AMD EPYC).", "Together these used 9.3 vCPU-minutes."]}}